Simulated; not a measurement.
{"formula": "Ag2Zn2Mo3O12", "space_group": "P1", "property": "spin–orbit splittings at the band edges", "method": {"name": "r²SCAN with spin–orbit coupling", "program": "dft", "known_error": "In our tests on 11 semiconductors with no atom heavier than tellurium, r²SCAN's split-off energies were typically 5% under the measured ones (in Carrier and Wei, arXiv:cond-mat/0403409), while its gaps are usually too narrow, and its spin splittings have had only one test against measurement (Sakano et al., arXiv:1205.3005)."}, "notes": ["The bands, and so the gap, were made self-consistent with spin–orbit coupling, with no atom moved.", "Coordinates of k are in the reciprocal axes of the conventional cell.", "The remaining notes are on the crystal's structure and ground state.", "r²SCAN puts Cu's and Ag's filled d levels too high, so such a compound's gap is typically 0.8 to 1.5 eV too narrow, and can close."], "caution": "The crystal's structure or ground state is in some doubt; see the notes after the results.", "values": {"r²SCAN_gap_without_the_coupling_eV": 2.47, "r²SCAN_gap_with_the_coupling_eV": 2.45, "valence_top_at": "zone-boundary point k = (0, 0.5, −0.5)", "conduction_bottom_at": "zone-boundary point k = (0, 0.5, 0)", "valence_spin_splitting_meV": 0, "valence_spin_splitting_coefficient_α_eV_Å": "under 0.05", "conduction_spin_splitting_meV": 0, "conduction_spin_splitting_coefficient_α_eV_Å": "under 0.05"}, "structure": {"cell": {"a": 6.99, "b": 8.678, "c": 10.314, "alpha": 107.79, "beta": 104.95, "gamma": 103.58}, "sites": [["Ag", "1a", 0, 0, 0], ["Ag", "1a", 0.1476, 0.163, 0.6979], ["Ag", "1a", 0.3227, 0.2962, 0.289], ["Ag", "1a", 0.6434, 0.1427, 0.6338], ["Zn", "1a", 0.0291, 0.6076, 0.7453], ["Zn", "1a", 0.2881, 0.6809, 0.536], ["Zn", "1a", 0.6301, 0.4455, 0.1223], ["Zn", "1a", 0.6929, 0.8431, 0.1623], ["Mo", "1a", 0.0764, 0.3955, 0.0045], ["Mo", "1a", 0.2514, 0.8955, 0.2786], ["Mo", "1a", 0.4442, -0.0218, 0.8783], ["Mo", "1a", 0.5367, 0.5528, 0.8082], ["Mo", "1a", 0.7763, 0.7321, 0.4739], ["Mo", "1a", 0.8729, 0.3083, 0.4051], ["O", "1a", -0.0164, 0.665, 0.5592], ["O", "1a", -0.0009, 0.8724, 0.1591], ["O", "1a", 0.1069, 0.515, 0.8965], ["O", "1a", 0.127, 0.4165, 0.4131], ["O", "1a", 0.1885, 0.8713, 0.8693], ["O", "1a", 0.2186, 0.7784, 0.3883], ["O", "1a", 0.3269, 0.4244, 0.1276], ["O", "1a", 0.3356, 0.627, 0.7254], ["O", "1a", 0.3885, 0.114, 0.3967], ["O", "1a", 0.4054, 0.8271, 0.178], ["O", "1a", 0.4456, 0.9372, 0.6979], ["O", "1a", 0.4513, 0.3281, 0.7167], ["O", "1a", 0.4937, 0.1993, 0.9638], ["O", "1a", 0.5398, 0.6332, 0.4909], ["O", "1a", 0.5832, 0.5917, -0.0045], ["O", "1a", 0.636, 0.9177, -0.0158], ["O", "1a", 0.6849, 0.3737, 0.3007], ["O", "1a", 0.74, 0.6976, 0.2882], ["O", "1a", 0.7714, 0.6426, 0.7857], ["O", "1a", 0.8188, 0.0881, 0.3168], ["O", "1a", 0.8446, 0.954, 0.5672], ["O", "1a", 0.8771, 0.3502, 0.5874], ["O", "1a", 0.9102, 0.4497, 0.0992], ["O", "1a", 0.9599, 0.1757, 0.8805]], "relaxed_in": "r²SCAN", "starting_structure": "a calculated one from the Materials Project"}, "ground_state": {"method": "r²SCAN", "program": "dft", "energy_above_hull_meV_per_atom": 3, "magnetic_order": "none"}, "notes_on_the_results": {"notes": ["Without the coupling, the valence edge at the zone-boundary point k = (0, 0.5, −0.5) has three levels within 261 meV. With it, the second pair of levels there lies 203 meV lower than the first, and the third 256 meV lower. The closest fit to one threefold level has a split-off energy of 18 meV. That doesn't count as a value, since the fit misses one of the levels by 5.1 meV.", "Without the coupling, the conduction edge isn't a threefold level that lies clear of the other bands, so it gets no split-off energy.", "Spins at the valence edge: the band's two branches lie within 1 meV of each other. Near the zone-boundary point k = (0, 0.5, −0.5) they have no splitting that is linear in k, or one with a coefficient under 0.05 eV Å. The fit gives about 0.026, which is too small to be resolved here.", "Spins at the conduction edge: the band's two branches lie within 1 meV of each other. Near the zone-boundary point k = (0, 0.5, 0) they have no splitting that is linear in k, or one with a coefficient under 0.05 eV Å.", "The remaining notes are on the crystal's structure and ground state.", "The crystal's relaxation moved far from the starting structure."]}, "run_times": {"this_property": ["r²SCAN+SOC single point with band energies (38 atoms, 24 k-points, with a search for the band edges over many further k-points): 4.4 min on 16 vCPUs (AMD EPYC)."]}}